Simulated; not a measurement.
{"formula": "YbAl3(BO3)4", "space_group": "R32", "property": "refractive index and optical absorption", "method": {"name": "r²SCAN by independent particles, moved to HSE06's gap, without excitons, local fields, phonons or spin–orbit coupling", "program": "dft", "known_error": "We have no test on compounds of ytterbium, and in our tests on 54 other crystals with direct gaps over 1.2 eV, it missed the refractive index measured below the gap by 3% on average."}, "notes": ["Spin–orbit coupling, which is left out, splits a partly filled f shell, and may change the gap and this spectrum markedly.", "The onsets share the error of HSE06's gap. We have no test on such magnets, and in our tests on 44 magnetic insulators of 3d metals HSE06 missed the measured gap by 0.7 eV on average.", "Coordinates of k are in the reciprocal axes of the conventional cell.", "The remaining notes are on the crystal's structure and ground state.", "r²SCAN binds trivalent Yb too weakly, by about 0.6 eV for each Yb atom beyond its usual error, and divalent YbCl₂ by 0.4, in our tests against measurement. It also puts Yb's filled 4f levels too high, which narrows the gap of a compound of divalent Yb or closes it.", "Beside the open 4f shell of trivalent Ce, Eu or Yb, the gap in r²SCAN usually opens at the 4f levels, and was 4 to 8 times too narrow in our tests on five oxides.", "r²SCAN can choose the wrong magnetic order, or give one to a crystal that really has none."], "caution": "Some of these results are doubtful; see the notes after them.", "values": {"refractive_index_at_long_wavelengths": 1.68, "electronic_permittivity": 2.81, "refractive_index_at_589_nm": 1.69, "refractive_index_at_589_nm_by_polarisation": {"across c": 1.72, "along c": 1.64}, "birefringence_at_long_wavelengths": 0.074, "birefringence_at_589_nm": 0.083, "abbe_number": 50, "onset_of_direct_absorption_at_1_per_μm_eV": 3.98, "onset_above_band_gap_eV": 0.02, "onset_of_direct_absorption_at_10_per_μm_eV": 4.03, "direct_absorption_at_589_nm_per_μm": 0, "efficiency_of_an_ideal_solar_cell_0.5_μm_thick_by_direct_absorption_percent": 0.0}, "structure": {"cell": {"a": 9.268, "c": 7.198}, "sites": [["Yb", "3a", 0, 0, 0], ["Al", "9d", 0.4443, 0, 0], ["B", "3b", 0, 0, 0.5], ["B", "9e", 0.5565, 0, 0.5], ["O", "9e", 0.1488, 0, 0.5], ["O", "9e", 0.4083, 0, 0.5], ["O", "18f", 0.033, 0.8168, 0.1866]], "relaxed_in": "r²SCAN", "starting_structure": "a measured one from the Crystallography Open Database"}, "ground_state": {"method": "r²SCAN", "program": "dft", "energy_above_hull_meV_per_atom": 0, "magnetic_order": "ferromagnetic", "kind_of_order_is_decided_in_this_method": false}, "notes_on_the_results": {"notes": ["The shift to HSE06's gap, of 3.53 eV, is probably set by d or f levels. It would then be false for the other transitions, and this spectrum far from the real one.", "Every transition is moved up by 3.53 eV, which makes the least direct gap 3.96 eV, as in HSE06. That is also its band gap.", "The transition across r²SCAN's least direct gap, at the zone-boundary point k = (0.5, 0.5, 0), is forbidden or nearly so: its Kane energy 2|p|²/m is under 0.01 eV. No transition at that point up to 3.0 eV higher has a mean Kane energy of 1 eV. But absorption is strong just above that gap, so the transition across the least direct gap doesn't describe the edge.", "The polarisations' onsets lie close together: their spread, from where one reaches 1 per μm to where all do, is 0.04 eV.", "Up to 11 eV, the mean ε₂, smoothed, has peaks of 0.99 at 4.1 eV and 0.56 at 4.4 eV.", "The shift exceeds the gap that it corrects, so the strength of the absorption near the edge is uncertain. Where that absorption is strong, the index is uncertain too, even at long wavelengths. In a magnet one shift for all transitions is crude, and those within an ion's own shell, which colour many such crystals, are missing. Its magnetic order, with its orbitals, has less symmetry than the given structure, and so adds to any difference between polarisations. Domains, or warmth, would average that part out. r²SCAN misplaces the f levels of Yb, so the transitions from or to them are unreliable.", "The order of its spins splits polarisations that the given structure makes alike, so the spread of the onsets is unsure, and the birefringence may owe something to that order.", "The remaining notes are on the crystal's structure and ground state.", "The magnetic order is undecided, since the lowest states are too close to rank with confidence.", "A distortion to a lower symmetry strains the crystal by up to 0.5% and shifts atoms by up to 0.05 Å, which is averaged out in the structure that is given."]}, "run_times": {"this_property": ["HSE06 single point with band energies (20 atoms, 48 k-points, bands at 4 k-points, spin-polarised): 6.0 min on 16 vCPUs (AMD EPYC).", "r²SCAN single point with independent-particle optics, 2 runs (20 atoms, 216 k-points, spin-polarised): 60 s (1 k-point for the optics, 28 empty bands) and 6.8 min (51 empty bands) on 16 vCPUs (AMD EPYC).", "Together these used 3.7 vCPU-hours."]}}